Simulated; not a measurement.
{"formula": "NbNi8", "space_group": "I4/mmm", "property": "relaxed structure and formation energy", "method": {"name": "r²SCAN", "program": "dft", "known_error": "On magnetic metals in our tests, it missed measured formation enthalpies by 0.08 eV per atom and volumes by 2% on average. Its competing phases and elements may have used any of our builds. Put on one zero, their energies agreed within 0.13 meV per atom in nine of ten, but about one magnetic run in fifty ended in another state."}, "notes": ["A learned potential took the relaxation's first steps, and DFT finished it. No distortion of lower symmetry was looked for, except any that an order of spins or orbitals brings, so the crystal may be unstable against one.", "The hull is built from a list of measured and predicted phases of these elements, in the same method. Most of those were relaxed by a learned potential and then loosely by DFT, which in a few left the potential's cell as it was.", "In our tests the cohesive energies of 22 transition metals missed by 0.4 eV per atom on average, and a compound carries its elements' errors in proportion.", "The states at the Fermi level are averaged over about 0.1 eV.", "A label such as Ni1 counts that element's sites, in the structure's order.", "The formation energy is relative to bcc Nb and ferromagnetic fcc Ni.", "Our list of phases has no other structure of this formula, so none was compared."], "caution": "Some of these results are doubtful; see the notes after them.", "structure": {"cell": {"a": 7.533, "c": 3.542}, "sites": [["Nb", "2a", 0, 0, 0], ["Ni", "8h", 0.3301, 0.3301, 0], ["Ni", "8i", 0.337, 0, 0]], "relaxed_in": "r²SCAN", "before_relaxation": {"source": "a calculated one from the Alexandria database", "space_group": "I4/mmm", "cell": {"a": 7.611, "c": 3.592}, "sites": [["Nb", "2a", 0, 0, 0], ["Ni", "8h", 0.3298, 0.3298, 0], ["Ni", "8i", 0.3368, 0, 0]]}}, "values": {"formation_energy_eV_per_atom": -0.096, "energy_above_hull_meV_per_atom": 29, "cohesive_energy_eV_per_atom": 4.95, "band_gap_eV": 0.0, "states_at_fermi_level_per_eV_per_atom": 1.09, "unenhanced_sommerfeld_coefficient_mJ_per_K2_per_mol_of_atoms": 2.56, "density_g_per_cm3": 9.29, "volume_Å3_per_atom": 11.17, "magnetic_order": "ferromagnetic", "kind_of_order_is_decided_in_this_method": true, "net_moment_μB_per_formula_unit": 2.46, "dimensions_of_bonding": 3, "is_polar": false, "nearest_neighbours_Å": {"Ni–Ni": 2.46, "Nb–Ni": 2.53}, "neighbours": {"Nb": "12 Ni (8 at 2.53 and 4 at 2.54 Å) [cuboctahedron]", "Ni1": "10 Ni at 2.46 to 2.56 Å and 2 Nb at 2.53 Å [cuboctahedron]", "Ni2": "11 Ni at 2.46 to 2.52 Å and 1 Nb at 2.54 Å [cuboctahedron]"}, "shortest_distances_of_other_pairs_Å": {"Nb–Nb": 3.54}, "lowest_mixture_of_other_formulas": [{"formula": "Ni", "share_of_atoms": 0.556}, {"formula": "NbNi3", "space_group": "Pmmn", "share_of_atoms": 0.444, "formation_energy_eV_per_atom": -0.281, "structure_is_from": "the Materials Project"}], "energy_above_that_mixture_meV_per_atom": 29}, "notes_on_the_results": {"notes": ["The relaxed crystal is itself among the listed phases, one from Alexandria.", "DFT often gives a metal weak moments that the real one lacks, so this one's may not be real."]}, "run_times": {"relaxation_and_ground_state": ["The learned potential PET-OMat, first guess at the structure, which DFT may not use (9 atoms): 12 s on 4 vCPUs (Intel Xeon).", "r²SCAN single point, 2 runs (9 atoms, spin-polarised): 5 s (81 k-points) and 17 s (1,029 k-points) on 4 vCPUs.", "r²SCAN relaxation (9 atoms, 375 k-points, spin-polarised, 5 steps): 26 s on 4 vCPUs (Intel Xeon 6975P-C).", "r²SCAN single point, 4 runs (9 atoms, light settings): from 10 s (648 k-points) to 25 s (648 k-points, spin-polarised) on 4 vCPUs (AMD EPYC), summing to 77 s.", "r²SCAN single point, 8 runs (spin-polarised): from 14 s to 54 s (both of those: 18 atoms, 324 k-points, light settings) on 16 vCPUs (AMD EPYC), summing to 4.0 min.", "r²SCAN single point (9 atoms, 648 k-points, spin-polarised, light settings): 91 s on 16 vCPUs (AMD EPYC).", "r²SCAN relaxation (9 atoms, 1,029 k-points, spin-polarised, 5 steps): 54 s on 16 vCPUs (AMD EPYC).", "r²SCAN single point with band energies (9 atoms, 1,029 k-points, bands at 229 k-points, spin-polarised): 21 s on 16 vCPUs (AMD EPYC).", "Together these used 1.9 vCPU-hours."]}}